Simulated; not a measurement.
{"formula": "Ba2Pd6GeTe", "space_group": "C2/m", "property": "Bader charges", "method": {"name": "r²SCAN, with Bader's analysis of the density", "program": "our DFT code", "known_error": "In our tests on over 100 crystals, our DFT code's and VASP's mean charges of an element differed by 0.01 e in the median, and by about 0.3 e at most, in perchlorates, where our DFT code's match a calculation with all the electrons."}, "notes": ["Sites are numbered by element in the order of the structure's list, and are given only where an element's atoms differ by 0.05 e or more.", "A Bader charge is not an oxidation state: in a salt it's usually smaller, and in an alloy it also counts how the atoms share the space.", "Our own script averages the atoms' charges, and gives any maximum of the density on a bond between two like atoms of a non-metal or metalloid to those atoms.", "Electrons between the atoms, as in an electride, count as an atom's unless the density has a maximum there.", "The values leave out spin–orbit coupling."], "structure": {"cell": {"a": 12.29, "b": 5.73, "c": 8.476, "beta": 129.59}, "sites": [["Ba", "4i", 0.2505, 0, 0.7106], ["Pd", "4i", 0.2453, 0, 0.112], ["Pd", "8j", 0.0241, 0.2473, 0.7868], ["Ge", "2a", 0, 0, 0], ["Te", "2d", 0, 0.5, 0.5]], "relaxed_in": "r²SCAN", "starting_structure": "a calculated one from the Alexandria database"}, "values": {"mean_charges_e": {"Ba": 1.35, "Pd": -0.44, "Ge": 0.21, "Te": -0.29}, "charges_of_unlike_sites_e": {"Pd1": -0.37, "Pd2": -0.47}, "mean_basin_volumes_Å3": {"Ba": 26.8, "Pd": 21.8, "Ge": 17.2, "Te": 28.1}}, "ground_state": {"method": "r²SCAN", "program": "our DFT code", "energy_above_hull_meV_per_atom": 114, "magnetic_order": "none"}, "run_times": {"this_property": ["Our DFT code, r²SCAN single point with Bader charges (10 atoms, 384 k-points): 25 s on 16 vCPUs (Intel Xeon)."]}}